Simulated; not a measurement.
{"formula": "ScCu3", "space_group": "Pmmn", "property": "relaxed structure and formation energy", "method": {"name": "r²SCAN", "program": "dft", "known_error": "On alloys and other crystals with few anions or none in our tests, it missed measured formation enthalpies by 0.05 eV per atom and volumes by 1.5% on average. Its competing phases and elements may have used any of our builds. Put on one zero, their energies agreed within 0.13 meV per atom in nine of ten, but about one magnetic run in fifty ended in another state."}, "notes": ["A learned potential took the relaxation's first steps, and DFT finished it. No distortion of lower symmetry was looked for, except any that an order of spins or orbitals brings, so the crystal may be unstable against one.", "The hull is built from a list of measured and predicted phases of these elements, in the same method. Most of those were relaxed by a learned potential and then loosely by DFT, which in a few left the potential's cell as it was.", "In our tests the cohesive energies of 22 transition metals missed by 0.4 eV per atom on average, and a compound carries its elements' errors in proportion.", "The states at the Fermi level are averaged over about 0.1 eV.", "A label such as Cu1 counts that element's sites, in the structure's order.", "The formation energy is relative to hcp Sc (ferromagnetic in r²SCAN, unlike the real metal; the moments lower that metal by about 40 meV per Sc atom) and fcc Cu."], "structure": {"origin_choice": 2, "cell": {"a": 4.403, "b": 5.405, "c": 4.661}, "sites": [["Sc", "2a", 0.25, 0.25, 0.1484], ["Cu", "2b", 0.25, 0.75, 0.1954], ["Cu", "4e", 0.25, 0.5032, 0.6541]], "relaxed_in": "r²SCAN", "before_relaxation": {"source": "a calculated one from the Open Quantum Materials Database", "space_group": "Pmmn", "origin_choice": 2, "cell": {"a": 4.445, "b": 5.454, "c": 4.66}, "sites": [["Sc", "2a", 0.25, 0.25, 0.151], ["Cu", "2b", 0.25, 0.75, 0.1918], ["Cu", "4e", 0.25, 0.5053, 0.657]]}}, "values": {"formation_energy_eV_per_atom": -0.191, "energy_above_hull_meV_per_atom": 35, "cohesive_energy_eV_per_atom": 4.12, "band_gap_eV": 0.0, "states_at_fermi_level_per_eV_per_atom": 0.42, "unenhanced_sommerfeld_coefficient_mJ_per_K2_per_mol_of_atoms": 0.98, "density_g_per_cm3": 7.05, "volume_Å3_per_atom": 13.86, "magnetic_order": "none", "dimensions_of_bonding": 3, "is_polar": false, "nearest_neighbours_Å": {"Cu–Cu": 2.52, "Sc–Cu": 2.68}, "neighbours": {"Sc": "12 Cu at 2.68 to 2.73 Å [anticuboctahedron]", "Cu1": "8 Cu (2 at 2.52, 4 at 2.69 and 2 at 2.85 Å) and 4 Sc (2 at 2.71 and 2 at 2.72 Å) [anticuboctahedron]", "Cu2": "8 Cu at 2.52 to 2.85 Å and 4 Sc (1 at 2.68 and 3 at 2.73 Å) [anticuboctahedron]"}, "shortest_distances_of_other_pairs_Å": {"Sc–Sc": 3.75}, "lowest_mixture_of_other_formulas": [{"formula": "Sc2Cu7", "space_group": "C2/m", "share_of_atoms": 0.75, "formation_energy_eV_per_atom": -0.219, "structure_is_from": "our own calculations"}, {"formula": "ScCu2", "space_group": "I4/mmm", "share_of_atoms": 0.25, "formation_energy_eV_per_atom": -0.245, "structure_is_from": "the Materials Project"}], "energy_above_that_mixture_meV_per_atom": 35}, "notes_on_the_results": {"notes": ["Learned potentials relaxed some other structures of this formula and put them higher, and DFT didn't calculate them, so one may still be lower. The nearest are in space groups I4/mmm and Fm-3m, and are estimated to lie about 35 and 50 meV per atom higher.", "The relaxed crystal is itself among the listed phases, one from OQMD.", "No lower state came from starting with parallel or opposed spins."]}, "run_times": {"relaxation_and_ground_state": ["The learned potential PET-MAD, first guess at the structure, which DFT may not use (8 atoms): 17 s on 4 vCPUs (AMD EPYC).", "r²SCAN single point, 9 runs (8 atoms): from 9 s (96 k-points, spin-polarised) to 26 s (300 k-points, spin-polarised, light settings) on 4 vCPUs (AMD EPYC), summing to 2.3 min.", "r²SCAN single point, 4 runs (16 atoms, spin-polarised, light settings): from 12 s (150 k-points) to 14 s (144 k-points) on 16 vCPUs (AMD EPYC), summing to 52 s.", "r²SCAN relaxation, 2 runs (8 atoms): 10 s (336 k-points, 6 steps) and 13 s (784 k-points, 4 steps) on 16 vCPUs (AMD EPYC).", "r²SCAN single point with band energies (8 atoms, 420 k-points, bands at 330 k-points): 11 s on 16 vCPUs (AMD EPYC).", "Together these used 33 vCPU-minutes."]}}